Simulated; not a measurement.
{"formula": "TiPdZn", "space_group": "Ama2", "property": "a calculation that gave no result", "of": {"calculation": "magnetocrystalline anisotropy", "settings": {"functional": "r2SCAN", "self-consistent": false}}, "method": {"name": "magnetocrystalline anisotropy, for the crystal as relaxed in r²SCAN", "program": "dft"}, "notes": ["The remaining notes are on the crystal's structure and ground state.", "r²SCAN can give a metal moments that are too large, or that the real one lacks, and can choose the wrong order."], "caution": "The crystal's structure or ground state is in some doubt; see the notes after the results.", "structure": {"cell": {"a": 4.586, "b": 4.694, "c": 8.29}, "sites": [["Ti", "4b", 0.25, 0.2087, 0], ["Pd", "4b", 0.25, 0.1991, 0.3274], ["Zn", "4b", 0.25, 0.2027, 0.6686]], "relaxed_in": "r²SCAN", "starting_structure": "a calculated one from the Alexandria database"}, "ground_state": {"method": "r²SCAN", "program": "dft", "energy_above_hull_meV_per_atom": 21, "magnetic_order": "antiferromagnetic"}, "notes_on_the_results": {"notes": ["The anisotropy is not settled, since the spins' response to spin–orbit coupling could not be solved.", "The remaining notes are on the crystal's structure and ground state.", "The crystal lies 21 meV per atom above another structure of this formula, one built by analogy with a form of TiPtAl, in space group P6_3/mmc."]}, "run_times": {"this_calculation": ["r²SCAN single point with force-theorem magnetic anisotropy, stopped by an error (12 atoms, 216 k-points, spin-polarised): 69 s on 16 vCPUs (Intel Xeon)."]}}